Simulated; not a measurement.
{"formula": "SrLaCu2", "space_group": "R3m", "property": "magnetic ground state among collinear orders", "method": {"name": "r²SCAN+rVV10", "program": "dft", "known_error": "On metals with no moment on V to Ni or in an f shell in our tests, it told rightly whether a magnet has a net moment or is an antiferromagnet in 4 of 7, gave moments to 7 of 18 that have no magnetic order, and made weak magnets' moments several times too large. Its competing phases and elements may have used any of our builds. Put on one zero, their energies agreed within 0.13 meV per atom in nine of ten, but about one magnetic run in fifty ended in another state."}, "notes": ["The moments are spins alone, and a site's is that within a sphere whose radius is about 0.4 of its atom's shortest bond."], "caution": "Some of these results are doubtful; see the notes after them.", "structure": {"cell": {"a": 4.248, "c": 22.29}, "sites": [["Sr", "3a", 0, 0, 0], ["La", "3a", 0, 0, 0.174], ["Cu", "3a", 0, 0, 0.4267], ["Cu", "3a", 0, 0, 0.7607]], "relaxed_in": "r²SCAN+rVV10", "starting_structure": "a calculated one from the Alexandria database"}, "values": {"magnetic_order": "antiferromagnetic", "kind_of_order_is_decided_in_this_method": false, "net_moment_μB_per_formula_unit": 0.0, "site_moments_μB": {"La": [0.11, -0.11]}, "list_of_orders": [{"order": "the ground state's order", "energy_meV_per_magnetic_atom": -14.1}, {"order": "parallel spins", "energy_meV_per_magnetic_atom": -5.8}, {"order": "no moments", "energy_meV_per_magnetic_atom": 0}]}, "ground_state": {"method": "r²SCAN+rVV10", "program": "dft", "energy_above_hull_meV_per_atom": 86}, "notes_on_the_results": {"notes": ["By their coarse meshes of k-points, the list's energies can be several meV off.", "The magnetic order is undecided, since the lowest states are too close to rank with confidence. One of them has a net moment of 0.6 μB per formula unit, and the values are for another. Spins are parallel out to 7.36 Å, and opposed in all of the La–La pairs at 7.82 Å and in none at 8.50 Å. The spins form alternating (001) layers, 7.4 Å apart. Only some starts reach its moments, and DFT often gives such a metal moments that the real one lacks, so this one's may not be real.", "This is the lowest state found from six collinear starts. The list's distances and energies, per La, are from rougher runs with fewer k-points, on the structure relaxed from parallel spins. With the two compared states relaxed and with the full k-points, this state lies 3.6 meV per La below parallel spins. Most of the moment lies outside the spheres of the atoms that count as magnetic, so these energies aren't couplings between those atoms' spins."]}}